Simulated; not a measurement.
{"formula": "TiPdZnIn", "space_group": "F-43m", "property": "orbital make-up of the electronic states", "method": {"name": "r²SCAN, with Löwdin's projections of the states", "program": "our DFT code", "known_error": "In our tests on 61 crystals, our DFT code and VASP agreed within 0.05 eV on a centre and 1 point on a share nine times in ten, but another choice of orbitals often changes a share by 10 to 60% of itself, and typically moves a centre by 0.1 eV, or by 0.3 for an early metal's d and 0.7 for a metal's p."}, "notes": ["Our DFT code projects the states on free atoms' orbitals, made orthogonal by Löwdin's method, and our own script averages over energy, so counts and shares are approximate.", "A shell's centre is the mean energy of the middle 80% of its filled states, over all its element's atoms, and its marks are the means around their 10% and 90% points. Its count includes its share of the bonds, so a formally empty shell has one too.", "In our tests against measurement (in arXiv:1505.05245 and arXiv:2007.11150), r²SCAN put the d states of Zn and Cd 1.6 to 3.2 eV too high.", "Energies are from the Fermi level, and states are counted down to −12 eV, or −17 for Ti 3d, Zn 3d, In 5s and In 5p. A shell may have gaps between its marks, so its centre is a mean and needn't be a level. Weight in a distant band can pull a mark far out, and the centre too.", "Densities of states are of both spins, and are converged to about 5%, except beside narrow peaks and in dips. Those at the Fermi level are averaged over about 0.1 eV, so beside a steep edge they take in its tail.", "The rest of the states lies in shells that aren't named, such as most elements' outer s, or in no orbital, as between the atoms. Most metals' empty p shells aren't projected on, so their neighbours' counts and shares take in part of that weight.", "These states are calculated without spin–orbit coupling, which would split In 5p."], "values": {"filled_shells": {"Ti 3d": {"electrons_per_atom": 3.0, "centre_eV": -2.02, "lower_mark_eV": -5.3, "upper_mark_eV": -0.4}, "Pd 4d": {"electrons_per_atom": 9.3, "centre_eV": -3.94, "lower_mark_eV": -5.1, "upper_mark_eV": -2.5}, "Zn 3d": {"electrons_per_atom": 9.9, "centre_eV": -8.11, "lower_mark_eV": -8.3, "upper_mark_eV": -7.9}, "In 5s": {"electrons_per_atom": 1.2, "centre_eV": -7.11, "lower_mark_eV": -9.2, "upper_mark_eV": -2.6}, "In 5p": {"electrons_per_atom": 2.9, "centre_eV": -3.68, "lower_mark_eV": -7.1, "upper_mark_eV": -1.2}}, "states_at_the_fermi_level_per_eV_per_atom": 0.49, "mean_states_per_eV_per_atom_in_ranges_from_the_fermi_level": {"−1.5 to 0 eV": 0.43, "−0.3 to 0 eV": 0.36, "0 to 0.3 eV": 0.64, "0 to 1.5 eV": 1.02}, "shares_at_the_fermi_level_percent": {"Ti 3d": 64, "Pd 4d": 11, "In 5p": 10, "In 5s": 1, "the rest": 14}, "states_at_the_fermi_level_per_eV_per_atom_of_its_element": {"Ti 3d": 1.25, "Pd 4d": 0.22, "Zn 3d": 0.008, "In 5s": 0.021, "In 5p": 0.19}}, "structure": {"cell": {"a": 6.399}, "sites": [["Ti", "4a", 0, 0, 0], ["Pd", "4c", 0.25, 0.25, 0.25], ["Zn", "4d", 0.75, 0.75, 0.75], ["In", "4b", 0.5, 0.5, 0.5]], "relaxed_in": "r²SCAN", "starting_structure": "a calculated one from the Alexandria database"}, "ground_state": {"method": "r²SCAN", "program": "our DFT code", "energy_above_hull_meV_per_atom": 82, "magnetic_order": "none"}, "notes_on_the_results": {"notes": ["Within 1.5 eV of the Fermi level the density of states, per eV and atom and averaged over about 0.1 eV, is highest (2.71) at +0.60 eV. It stays above half of that from +0.43 to +0.72 eV. Within 1.5 eV of the Fermi level it is lowest (0.20) at −0.55 eV."]}, "run_times": {"this_property": ["Our DFT code, r²SCAN single point with density of states (4 atoms, 10×10×10 k-mesh, 18×18×18 k-mesh for the density of states): 19 s on 4 vCPUs (AMD EPYC)."]}}